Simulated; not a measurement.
{"formula": "Li4PbTiO6", "space_group": "C2", "property": "orbital make-up of the electronic states", "method": {"name": "r²SCAN, with Löwdin's projections of the states", "program": "our DFT code", "known_error": "In our tests on 61 crystals, our DFT code and VASP agreed within 0.05 eV on a centre and 1 point on a share nine times in ten, but another choice of orbitals often changes a share by 10 to 60% of itself, and typically moves a centre by 0.1 eV, or by 0.3 for an early metal's d and 0.7 for a metal's p."}, "notes": ["Our DFT code projects the states on free atoms' orbitals, made orthogonal by Löwdin's method, and our own script averages over energy, so counts and shares are approximate.", "A shell's centre is the mean energy of the middle 80% of its filled states, over all its element's atoms, and its marks are the means around their 10% and 90% points. Its count includes its share of the bonds, so a formally empty shell has one too.", "What a shell has below the lowest energy that is counted, as in the 2s bands of N, O and F, is left out, so its count can be short.", "Energies are from the valence-band top, and states are counted down to −12 eV, or −17 for Pb 6s. A shell may have gaps between its marks, so its centre is a mean and needn't be a level. Weight in a distant band can pull a mark far out, and the centre too.", "The shares of the highest filled and the lowest empty state are means over any states that are degenerate with them. Those within 0.3 eV can differ, since a flatter band nearby can outweigh that state.", "The rest of the states lies in shells that aren't named, such as most elements' outer s, or in no orbital, as between the atoms. Most metals' empty p shells aren't projected on, so their neighbours' counts and shares take in part of that weight.", "These states are calculated without spin–orbit coupling, which would split Pb 6p.", "The remaining notes are on the crystal's structure and ground state.", "The gap in r²SCAN is typically 20 to 30% too narrow, by our tests."], "structure": {"cell": {"a": 5.275, "b": 9.208, "c": 5.183, "beta": 109.12}, "sites": [["Li", "2a", 0, 0, 0], ["Li", "2a", 0, 0.3161, 0], ["Li", "2a", 0, 0.6882, 0], ["Li", "2b", 0, 0.1669, 0.5], ["Pb", "2b", 0, 0.5, 0.5], ["Ti", "2b", 0, 0.8343, 0.5], ["O", "4c", 0.2325, 0.8326, 0.2688], ["O", "4c", 0.2258, 0.6767, 0.7393], ["O", "4c", 0.2299, 0.9802, 0.7363]], "relaxed_in": "r²SCAN", "starting_structure": "a calculated one from the Open Quantum Materials Database"}, "values": {"filled_shells": {"Pb 6s": {"electrons_per_atom": 0.9, "centre_eV": -6.82, "lower_mark_eV": -6.9, "upper_mark_eV": -5.6}, "Pb 6p": {"electrons_per_atom": 0.9, "centre_eV": -3.43, "lower_mark_eV": -4.0, "upper_mark_eV": -1.7}, "Ti 3d": {"electrons_per_atom": 1.9, "centre_eV": -2.78, "lower_mark_eV": -4.2, "upper_mark_eV": -1.5}, "O 2p": {"electrons_per_atom": 5.1, "centre_eV": -1.74, "lower_mark_eV": -3.8, "upper_mark_eV": -0.3}}, "shares_within_0.3_eV_of_the_valence_band_top_percent": {"O 2p": 97, "the rest": 3}, "shares_within_0.3_eV_of_the_conduction_band_bottom_percent": {"Ti 3d": 35, "O 2p": 27, "Pb 6s": 24, "the rest": 14}, "shares_of_the_highest_filled_state_percent": {"O 2p": 97, "the rest": 3}, "shares_of_the_lowest_empty_state_percent": {"Ti 3d": 27, "O 2p": 26, "Pb 6s": 24, "the rest": 23}}, "ground_state": {"method": "r²SCAN", "program": "our DFT code", "energy_above_hull_meV_per_atom": 49, "magnetic_order": "none"}, "run_times": {"this_property": ["Our DFT code, r²SCAN single point with density of states (12 atoms, 180 k-points, 2,028-point k-mesh for the density of states): 33 s on 16 vCPUs (Intel Xeon)."]}}